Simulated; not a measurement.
{"formula": "SrWF6", "space_group": "R-3", "property": "phonon spectrum", "method": {"name": "harmonic phonons by finite displacements in r²SCAN+U", "program": "Our DFT code for the forces and phonopy 4.13 for the interpolation, with our own scripts for the force constants and sums", "known_error": "In our tests of r²SCAN, 11 of 136 crystals with a measured structure had an imaginary mode, and in 7 crystals whose lowest mode was at 20i to 73i cm⁻¹, VASP's lay within 9 cm⁻¹ of it."}, "notes": ["The force constants are from frozen waves at 4 distinct wavevectors, on a superlattice that is at least 11 Å across.", "The LO–TO splitting is from Born charges and ε∞ found by perturbation theory in our DFT code with PBEsol+U, on the crystal as relaxed in PBEsol+U, with a U of 6.2 eV on W, so the longitudinal modes and the highest frequency are less sure than the rest.", "The zone's boundary is listed only where a wave doubles the cell.", "The dispersion's lines are in the reciprocal axes of the conventional cell, and run from Γ up to the wave that doubles the primitive cell. A point with * is interpolated, which is least sure for the lowest branches, and can make a real mode imaginary. At ζ = 0 the longitudinal modes have their shift for that direction.", "A negative frequency is an imaginary one.", "Wavevectors q are in the reciprocal axes of the conventional cell.", "The values leave out spin–orbit coupling.", "The remaining notes are on the crystal's structure and ground state.", "The gap in r²SCAN+U may be too narrow, but a U on Mo or W can also open a gap in a crystal that is really a metal.", "The magnetic orders were compared without spin–orbit coupling, which is strong on W, and can change which is lowest.", "r²SCAN+U can choose the wrong magnetic order, or give one to a crystal that really has none."], "caution": "Some of these results are doubtful; see the notes after them.", "values": {"has_imaginary_modes": true, "most_imaginary_frequency_cm-1": -99, "most_imaginary_at": "q = (0, 0, 3/2)", "highest_frequency_cm-1": 625, "optical_frequencies_at_gamma_cm-1": [42, 42, 104, 104, 125, 125, 134, 151, 154, 154, 206, 226, 248, 257, 257, 379, 379, 488, 488, 510, 624], "frequencies_at_zone_boundary_cm-1": {"q = (0, 0, 3/2)": [-99, -99, 44, 44, 64, 65, 65, 86, 140, 140, 167, 167, 181, 222, 241, 253, 253, 257, 367, 367, 498, 498, 609, 624], "q = (1/2, 0, 1/2)": [-80, -29, 35, 49, 67, 67, 75, 78, 139, 160, 172, 187, 208, 214, 216, 224, 257, 262, 353, 388, 501, 510, 575, 622], "q = (0, 1/2, 1)": [-77, 16, 25, 38, 63, 113, 116, 121, 121, 129, 154, 176, 180, 214, 216, 247, 264, 278, 375, 451, 498, 504, 522, 622]}, "dispersion_cm-1": {"(ζ, 0, 0)": {"ζ = 0": [0, 0, 0, 42, 42, 104, 125, 125, 127, 134, 151, 154, 154, 206, 226, 248, 257, 288, 379, 379, 488, 510, 598, 624], "ζ = 3/8*": [-60, -47, 25, 50, 52, 78, 94, 99, 139, 152, 169, 178, 193, 214, 216, 233, 261, 266, 363, 390, 498, 512, 572, 622], "ζ = 3/4*": [-68, -57, 24, 43, 55, 67, 82, 120, 126, 142, 160, 175, 191, 220, 228, 239, 259, 267, 370, 387, 492, 509, 581, 623], "ζ = 9/8*": [-91, -51, 32, 33, 52, 71, 83, 103, 131, 142, 164, 167, 181, 222, 231, 248, 256, 267, 372, 378, 494, 499, 600, 624], "ζ = 3/2": [-77, 16, 25, 38, 63, 113, 116, 121, 121, 129, 154, 176, 180, 214, 216, 247, 264, 278, 375, 451, 498, 504, 522, 622]}, "(ζ, ζ, 0)": {"ζ = 0": [0, 0, 0, 42, 42, 104, 125, 125, 127, 134, 151, 154, 154, 206, 226, 248, 257, 288, 379, 379, 488, 510, 598, 624], "ζ = 1/6*": [-58, -43, 30, 37, 52, 87, 98, 115, 137, 149, 151, 175, 190, 213, 218, 236, 259, 273, 370, 383, 496, 512, 580, 623], "ζ = 1/4*": [-67, -22, 30, 51, 61, 75, 81, 116, 137, 153, 156, 187, 195, 211, 219, 230, 259, 267, 366, 391, 502, 513, 564, 622], "ζ = 1/3*": [-71, 28, 30, 54, 62, 80, 90, 116, 132, 153, 161, 177, 190, 208, 219, 235, 263, 267, 368, 407, 505, 515, 544, 622], "ζ = 1/2": [-77, 16, 25, 38, 63, 113, 116, 121, 121, 129, 154, 176, 180, 214, 216, 247, 264, 278, 375, 451, 498, 504, 522, 622]}, "(0, 0, ζ)": {"ζ = 0": [0, 0, 0, 42, 42, 104, 104, 125, 125, 145, 151, 154, 154, 220, 226, 257, 257, 273, 379, 379, 488, 488, 620, 624], "ζ = 3/8*": [-21, -21, 18, 29, 29, 96, 96, 126, 126, 130, 158, 158, 164, 221, 225, 256, 256, 271, 377, 377, 490, 490, 618, 624], "ζ = 3/4*": [-64, -64, 30, 30, 36, 82, 82, 113, 131, 131, 164, 164, 174, 224, 227, 255, 255, 268, 373, 373, 493, 493, 614, 625], "ζ = 9/8*": [-90, -90, 39, 39, 53, 71, 71, 97, 137, 137, 167, 167, 179, 222, 236, 253, 253, 262, 369, 369, 496, 496, 610, 624], "ζ = 3/2": [-99, -99, 44, 44, 64, 65, 65, 86, 140, 140, 167, 167, 181, 222, 241, 253, 253, 257, 367, 367, 498, 498, 609, 624]}}, "density_of_states": {"bin_width_cm-1": 40, "percent_of_modes": [6, 10, 9, 11, 10, 11, 10, 0, 0, 6, 2, 0, 8, 2, 2, 4], "percent_imaginary": 7.1}, "mean_frequency_cm-1": null, "zero_point_energy_meV_per_atom": null, "vibrational_entropy_J_per_K_mol_atoms": null, "isochoric_heat_capacity_J_per_K_mol_atoms": null}, "structure": {"cell": {"a": 5.52, "c": 15.954}, "sites": [["Sr", "3a", 0, 0, 0], ["W", "3b", 0, 0, 0.5], ["F", "18f", 0.0415, 0.3889, 0.2419]], "relaxed_in": "r²SCAN+U (U = 3 eV on W)", "starting_structure": "a guess, made by putting other elements into another crystal's structure, and relaxing or resizing it with learned potentials"}, "ground_state": {"method": "r²SCAN+U", "program": "our DFT code", "energy_above_hull_meV_per_atom": 0, "magnetic_order": "ferromagnetic", "kind_of_order_is_decided_in_this_method": false}, "notes_on_the_results": {"notes": ["There are imaginary modes at 3 of the 4 wavevectors that were calculated. The lowest calculated mode is 99i cm⁻¹ at q = (0, 0, 3/2). It has 91% of its kinetic energy on F. F moves furthest. So the crystal would distort at 0 K, unless zero-point motion prevents it. Heat can make such a structure stable, which harmonic phonons can't show.", "The optical frequencies at Γ are without the shift of the longitudinal modes, which takes none above the highest.", "The sums over the modes don't count as values, since they need every mode to be real. With every imaginary mode, which is 7.1% of all, taken as a real one of the same size, the sums over the zone give a mean frequency of 228 cm⁻¹, a zero-point energy of 42.5 meV per atom, and at 298 K an entropy of 32.9 and a heat capacity of 21.8 J/(K·mol of atoms). The lowest gap in the spectrum runs from 288 to 353 cm⁻¹.", "The forces are those of its calculated ferromagnetic order at 0 K.", "The remaining notes are on the crystal's structure and ground state.", "The magnetic order is undecided, since the lowest states are too close to rank with confidence.", "The gap depends on the order: in r²SCAN+U and on the same k-points, another state, with opposed spins and no net moment, has a gap that is 0.13 eV wider."]}, "run_times": {"this_property": ["Our DFT code, r²SCAN+U single point (8 atoms, 200 k-points, spin-polarised): 18 s on 4 vCPUs (AMD EPYC).", "Our DFT code, r²SCAN+U single point, 42 runs (spin-polarised): from 17 s (8 atoms, 200 k-points) to 65 s (16 atoms, 100 k-points) on 16 vCPUs, summing to 23 min.", "Our DFT code, PBEsol+U single point, 4 runs (8 atoms, spin-polarised): from 4 s (3×3×3 k-mesh, light settings) to 6 s (4×4×4 k-mesh) on 4 vCPUs (AMD EPYC), summing to 21 s.", "Our DFT code, PBEsol+U search for the lowest filling of the orbitals, 2 runs (8 atoms, spin-polarised, light settings): 3 s (16 k-points) and 8 s (25 k-points) on 4 vCPUs (AMD EPYC).", "Our DFT code, PBEsol+U relaxation, 2 runs (8 atoms, 4×4×4 k-mesh, spin-polarised): 21 s (10 steps) and 31 s (13 steps) on 4 vCPUs (AMD EPYC).", "Our DFT code, PBEsol+U relaxation (8 atoms, 6×6×6 k-mesh, spin-polarised, 2 steps): 8 s on 16 vCPUs (AMD EPYC).", "Our DFT code, PBEsol+U single point with band energies, 2 runs (8 atoms, 6×6×6 k-mesh, spin-polarised): 20 s (bands at 40 k-points) and 22 s (bands at 80 k-points) on 4 vCPUs (AMD EPYC).", "Our DFT code, PBEsol+U DFPT permittivity and Born charges with their ground state (8 atoms, 4×4×4 k-mesh, further k-points of its own for the field's response, spin-polarised): 21 s on 16 vCPUs (AMD EPYC).", "phonopy, phonon spectrum and thermal properties from given force constants (8 atoms): 3 s on 4 vCPUs (AMD EPYC).", "phonopy, phonon density of states from given force constants (8 atoms): 2 s on 4 vCPUs (AMD EPYC).", "phonopy, phonon dispersion from given force constants (8 atoms): 2 s on 4 vCPUs (AMD EPYC).", "Together these used 6.5 vCPU-hours."]}}